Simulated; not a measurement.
{"material": "amorphous SiO₂/largely crystalline HfO₂ with an oxide layer of 75% Cs and 25% Ga", "family": "dipole layers between amorphous silica and largely crystalline hafnia", "design": {"dopant": "Ga", "codopant": "Cs", "share": 75}, "added_cations_1e14_per_cm2": {"Cs": 5.44, "Ga": 1.81}, "method": "Learned potentials made this structure. NEP89 quenched the two films, and PET-MAD relaxed them, and then, with every mass set to 25 u, melted the middle of the stack at 5000 K, held it at 3200 K for 4.5 ps, cooled it to 1400 K in 9 ps and then to 100 K, and relaxed it. r²SCAN at 500 eV (PAW, Γ point, dipole correction) then relaxed it for up to 12 steps, towards 0.12 eV/Å. Atoms tagged 0 stayed where the potentials put them, and those tagged 2 moved as one body. The undoped stacks' and crystalline oxides' values were calculated beforehand in the DFT code, with the same PAW files. A threshold shift is the vacuum step of a blank, which is the same stack with a layer of HfO₂, less this stack's.", "check_against_measurements": "This method missed its check: for six elements, differences between mean shifts were 0.32 V off, where 0.25 was allowed and predicting no change gives 0.44. That supports a large change's direction, and not its size. The other quantities are unchecked. No measured shift was compared for Cs. No measured shift was compared for Ga.", "limits": "There is no silicon channel, gate metal or fixed charge, and the layer was put at the interface by hand. The potentials have no explicit long-range electrostatics. PET-MAD's energies favour large dipoles more than r²SCAN's do, so it probably exaggerates differences between layers. The slab's free faces can set its gap. The melt's height is fixed by an assumed volume for each oxide, which the added thickness mostly repeats.", "note": "This is one small glass. Its step scatters from glass to glass by 0.6 to 1.2 V, depending on the layer, so only the mean of many is a prediction. A state's shares are as the DFT code divides it among the atoms, and another division would give other shares.", "zero_of_the_shifts": "The blank only adds HfO₂ to HfO₂, which should shift nothing, yet its vacuum step lies 0.26 ± 0.05 V from that of the stack with no layer, for an unknown cause. So the zero of these shifts is unsure by about that much, and those from the blank were mostly more negative than the measured ones.", "threshold_shift_of_all_cells_V": {"mean": -1.679, "standard_error": 0.126, "cells": 123, "mean_from_the_stack_with_no_layer": -1.419}, "r2SCAN": {"vacuum_step_hafnia_less_silica_eV": -0.21, "slab_gap_eV": 4.082, "highest_filled_state_shares": {"O": 0.94, "Si": 0.0, "Hf": 0.06, "Ga": 0.0, "Cs": 0.0}, "lowest_empty_state_shares": {"O": 0.58, "Si": 0.1, "Hf": 0.17, "Ga": 0.08, "Cs": 0.08}, "threshold_shift_V": -1.185, "largest_force_left_eV_per_angstrom": 0.084, "dopants": {"Cs": {"effective_coordination_number": 5.72, "oxygen_bond_angstrom": 3.065, "share_of_its_oxygens_on_Si": 0.61, "share_of_its_oxygens_on_Hf": 0.43}, "Ga": {"effective_coordination_number": 3.94, "oxygen_bond_angstrom": 1.846, "share_of_its_oxygens_on_Si": 0.38, "share_of_its_oxygens_on_Hf": 0.62}}, "Si_O_Si_bridges": 45, "oxygens_on_one_Si": 6, "O_O_bonds": 0}, "structure_from_the_learned_potentials": {"cell_angstrom": [10.5, 10.5, 30.0], "elements": "O O Si O Si O O O O O Si Si O O O O O O O Si O O Si O O O O O Si O O O O Si O Si O Si O O Si O O O Si O O O Si O Si Si Si Si Si O O O O O O O O O Si Si Si Si O Si O Si O O O Hf O O O O O O O Hf Hf O O O O O Hf Hf O O O O O O Hf Hf O O Hf O Hf O O Hf Hf O Hf Hf O O Hf O Hf O O Hf O O O O O O Hf O Hf O O Hf O O O Hf O Hf Hf O O Hf Hf O O Ga O O O O Cs Cs Cs Cs O Ga Cs Cs", "tags": "11101100100001111100010011001010101110101001101101000000001100000111111121221212111222211121221111211111122112211222122221212222112211121122211211111111111111", "positions_angstrom": [[1.384, 5.123, 11.663], [10.475, 3.948, 9.642], [2.062, 0.645, 9.549], [2.556, 7.418, 8.761], [10.339, 2.722, 10.742], [6.073, 1.844, 10.391], [2.048, 0.667, 7.934], [3.734, 3.728, 6.0], [1.558, 9.618, 9.874], [0.396, 8.59, 7.716], [4.088, 7.032, 8.41], [5.14, 9.681, 6.881], [4.251, 5.845, 7.323], [6.014, 0.79, 14.45], [5.09, 10.304, 12.154], [7.932, 3.868, 12.678], [0.411, 7.259, 10.135], [0.236, 7.202, 12.85], [7.866, 5.01, 7.611], [4.957, 4.532, 6.685], [5.914, 10.472, 8.083], [8.078, 0.092, 9.488], [1.022, 4.642, 8.574], [4.654, 8.32, 7.621], [7.451, 9.322, 12.774], [6.414, 8.912, 10.275], [7.579, 8.41, 7.912], [7.849, 2.363, 8.351], [9.08, 2.997, 13.482], [9.134, 9.117, 5.839], [8.847, 2.093, 10.714], [1.551, 3.405, 7.662], [7.317, 4.242, 9.99], [1.189, 8.236, 9.064], [4.474, 2.088, 12.598], [0.213, 6.346, 11.539], [5.217, 7.822, 12.236], [7.139, 3.821, 8.431], [3.825, 5.723, 11.76], [9.204, 5.132, 5.468], [2.801, 4.802, 10.905], [6.347, 9.361, 5.806], [3.873, 10.435, 6.208], [2.349, 5.1, 9.378], [6.129, 9.126, 11.87], [7.524, 7.031, 5.725], [6.555, 5.816, 11.765], [3.419, 0.279, 14.306], [2.306, 0.413, 6.35], [3.529, 0.952, 10.17], [7.704, 5.474, 6.063], [7.001, 9.549, 8.906], [0.225, 5.644, 5.856], [2.143, 3.384, 6.12], [7.676, 8.526, 6.286], [5.615, 3.677, 7.902], [6.231, 4.824, 5.656], [2.024, 1.841, 5.617], [4.985, 6.67, 9.709], [0.982, 1.634, 10.305], [0.423, 7.21, 5.4], [0.58, 5.734, 7.45], [1.295, 9.807, 5.685], [1.266, 4.502, 5.291], [0.193, 8.676, 6.125], [5.164, 6.504, 11.319], [7.811, 4.872, 11.397], [7.612, 1.617, 9.785], [9.204, 5.677, 11.313], [4.699, 0.69, 13.49], [3.646, 3.422, 10.699], [4.496, 2.033, 10.961], [9.178, 6.867, 22.874], [6.803, 2.963, 20.066], [7.428, 9.62, 24.648], [5.68, 8.331, 24.268], [7.118, 8.267, 20.368], [2.182, 4.347, 22.684], [4.22, 8.509, 19.987], [3.932, 1.937, 24.706], [9.481, 7.621, 19.753], [2.616, 0.399, 18.918], [2.19, 5.309, 18.772], [9.184, 3.088, 24.272], [0.429, 0.503, 23.174], [5.686, 4.339, 22.687], [0.434, 1.937, 24.701], [4.069, 3.242, 19.846], [0.382, 10.261, 20.709], [1.458, 2.521, 20.106], [9.178, 8.332, 24.266], [8.978, 9.397, 20.559], [3.925, 9.621, 24.642], [7.429, 7.179, 24.694], [5.58, 0.592, 19.073], [3.931, 0.32, 21.125], [3.877, 5.54, 21.02], [7.484, 0.316, 21.051], [7.43, 5.748, 23.168], [9.292, 3.489, 17.134], [0.247, 10.302, 17.534], [3.882, 7.023, 17.184], [5.74, 9.666, 20.6], [0.616, 5.537, 20.88], [2.294, 9.533, 20.425], [3.927, 7.181, 24.694], [3.93, 4.376, 24.64], [2.158, 4.255, 20.562], [0.732, 1.434, 18.544], [0.425, 9.622, 24.638], [3.928, 5.75, 23.168], [9.262, 8.988, 17.202], [7.336, 5.609, 21.037], [7.434, 1.935, 24.709], [3.93, 0.503, 23.18], [0.431, 4.378, 24.635], [5.71, 4.466, 20.602], [5.684, 9.59, 22.689], [2.18, 6.87, 22.87], [5.684, 3.085, 24.274], [2.182, 1.617, 22.886], [0.044, 7.424, 17.186], [5.679, 6.863, 22.878], [9.173, 5.196, 18.258], [2.177, 9.593, 22.684], [9.182, 4.342, 22.684], [2.183, 3.089, 24.27], [5.683, 1.614, 22.893], [7.51, 1.569, 18.951], [10.394, 3.021, 12.373], [9.18, 1.618, 22.888], [7.431, 0.5, 23.181], [1.84, 7.84, 19.511], [7.507, 2.565, 17.202], [7.666, 7.691, 17.576], [2.179, 8.333, 24.263], [5.7, 5.796, 18.999], [3.722, 6.748, 19.008], [0.429, 5.752, 23.162], [7.434, 4.376, 24.642], [9.174, 9.593, 22.687], [7.652, 6.596, 19.203], [0.426, 6.427, 18.909], [0.43, 7.182, 24.69], [9.365, 3.664, 14.956], [3.978, 1.47, 19.62], [8.416, 10.148, 18.763], [9.412, 2.256, 18.872], [0.672, 2.785, 17.093], [8.759, 1.441, 13.649], [8.297, 6.706, 14.437], [1.966, 2.768, 14.468], [2.13, 8.064, 15.045], [10.446, 9.929, 12.323], [8.502, 9.617, 15.49], [7.671, 0.085, 14.184], [5.306, 9.419, 16.637], [4.945, 4.074, 16.682]]}, "structure_after_r2SCAN": {"cell_angstrom": [10.5, 10.5, 30.0], "elements": "O O Si O Si O O O O O Si Si O O O O O O O Si O O Si O O O O O Si O O O O Si O Si O Si O O Si O O O Si O O O Si O Si Si Si Si Si O O O O O O O O O Si Si Si Si O Si O Si O O O Hf O O O O O O O Hf Hf O O O O O Hf Hf O O O O O O Hf Hf O O Hf O Hf O O Hf Hf O Hf Hf O O Hf O Hf O O Hf O O O O O O Hf O Hf O O Hf O O O Hf O Hf Hf O O Hf Hf O O Ga O O O O Cs Cs Cs Cs O Ga Cs Cs", "tags": "11101100100001111100010011001010101110101001101101000000001100000111111121221212111222211121221111211111122112211222122221212222112211121122211211111111111111", "positions_angstrom": [[1.356, 5.165, 11.626], [10.454, 3.95, 9.601], [2.056, 0.62, 9.542], [2.556, 7.418, 8.761], [10.339, 2.701, 10.665], [6.061, 1.867, 10.329], [2.048, 0.667, 7.934], [3.734, 3.728, 6.0], [1.563, 9.601, 9.892], [0.396, 8.59, 7.716], [4.088, 7.032, 8.41], [5.14, 9.681, 6.881], [4.251, 5.845, 7.323], [6.055, 0.754, 14.325], [5.04, 10.314, 12.058], [7.936, 3.84, 12.605], [0.376, 7.222, 10.046], [0.265, 7.31, 12.747], [7.866, 5.01, 7.611], [4.957, 4.532, 6.685], [5.914, 10.472, 8.083], [8.064, 0.083, 9.505], [1.022, 4.642, 8.574], [4.654, 8.32, 7.621], [7.408, 9.286, 12.632], [6.337, 8.873, 10.204], [7.579, 8.41, 7.912], [7.849, 2.363, 8.351], [9.13, 2.949, 13.324], [9.134, 9.117, 5.839], [8.838, 2.116, 10.674], [1.551, 3.405, 7.662], [7.302, 4.276, 9.97], [1.189, 8.236, 9.064], [4.57, 2.139, 12.539], [0.192, 6.402, 11.482], [5.144, 7.825, 12.191], [7.139, 3.821, 8.431], [3.817, 5.682, 11.773], [9.204, 5.132, 5.468], [2.772, 4.803, 10.89], [6.347, 9.361, 5.806], [3.873, 10.435, 6.208], [2.351, 5.105, 9.359], [6.066, 9.118, 11.79], [7.524, 7.031, 5.725], [6.53, 5.808, 11.773], [3.379, 0.373, 14.157], [2.306, 0.413, 6.35], [3.518, 0.95, 10.157], [7.704, 5.474, 6.063], [7.001, 9.549, 8.906], [0.225, 5.644, 5.856], [2.143, 3.384, 6.12], [7.676, 8.526, 6.286], [5.615, 3.677, 7.902], [6.231, 4.824, 5.656], [2.024, 1.841, 5.617], [4.963, 6.626, 9.706], [0.971, 1.618, 10.242], [0.423, 7.21, 5.4], [0.58, 5.734, 7.45], [1.295, 9.807, 5.685], [1.266, 4.502, 5.291], [0.193, 8.676, 6.125], [5.139, 6.482, 11.314], [7.803, 4.892, 11.371], [7.605, 1.609, 9.774], [9.187, 5.707, 11.297], [4.712, 0.716, 13.405], [3.596, 3.413, 10.675], [4.495, 2.046, 10.911], [9.38, 6.551, 22.271], [6.998, 2.609, 19.602], [7.63, 9.303, 24.044], [5.883, 8.014, 23.665], [7.359, 7.962, 19.842], [2.384, 4.031, 22.081], [4.465, 8.171, 19.335], [4.134, 1.621, 24.103], [9.725, 7.394, 19.124], [2.836, 0.056, 18.326], [2.379, 4.982, 18.168], [9.386, 2.772, 23.669], [0.632, 0.187, 22.57], [5.888, 4.022, 22.084], [0.636, 1.621, 24.098], [4.279, 2.926, 19.26], [0.615, 9.97, 20.071], [1.731, 2.171, 19.554], [9.381, 8.015, 23.663], [9.192, 9.104, 20.002], [4.127, 9.305, 24.039], [7.631, 6.863, 24.091], [5.782, 0.27, 18.489], [4.143, -0.01, 20.52], [4.078, 5.234, 20.397], [7.671, 0.01, 20.46], [7.632, 5.432, 22.565], [9.497, 3.206, 16.815], [0.512, 9.928, 16.994], [4.169, 6.576, 16.569], [5.941, 9.339, 20.014], [0.827, 5.228, 20.289], [2.528, 9.198, 19.821], [4.129, 6.865, 24.091], [4.132, 4.06, 24.037], [2.372, 3.937, 19.965], [0.91, 1.054, 18.068], [0.628, 9.306, 24.035], [4.13, 5.434, 22.565], [9.484, 8.684, 16.738], [7.532, 5.291, 20.453], [7.636, 1.619, 24.106], [4.132, 0.187, 22.577], [0.634, 4.062, 24.032], [5.912, 4.141, 20.003], [5.886, 9.273, 22.086], [2.383, 6.553, 22.267], [5.886, 2.769, 23.671], [2.385, 1.301, 22.283], [0.228, 7.066, 16.595], [5.882, 6.547, 22.274], [9.362, 4.932, 17.848], [2.379, 9.277, 22.081], [9.384, 4.026, 22.081], [2.385, 2.773, 23.667], [5.885, 1.298, 22.29], [7.692, 1.246, 18.461], [10.449, 3.016, 12.272], [9.383, 1.302, 22.285], [7.634, 0.184, 22.578], [2.094, 7.521, 18.877], [7.73, 2.289, 16.749], [7.827, 7.392, 17.036], [2.381, 8.017, 23.66], [5.944, 5.455, 18.399], [3.953, 6.377, 18.404], [0.631, 5.436, 22.559], [7.636, 4.059, 24.039], [9.376, 9.276, 22.084], [7.862, 6.308, 18.676], [0.647, 6.134, 18.349], [0.632, 6.866, 24.087], [9.489, 3.629, 14.746], [4.172, 1.161, 19.017], [8.631, 9.853, 18.223], [9.61, 1.902, 18.476], [0.836, 2.438, 16.649], [8.773, 1.408, 13.459], [8.395, 6.61, 14.241], [2.186, 3.249, 14.307], [2.39, 7.751, 14.74], [11.086, 10.171, 12.861], [8.668, 9.498, 15.136], [7.717, 0.037, 13.995], [5.477, 9.05, 16.18], [5.674, 4.015, 15.691]]}, "run_times": ["melt and quench of 2 cells with the learned potential PET-MAD, 64 runs (158 atoms): 3,193 to 6,081 s each on 4 vCPUs (AMD EPYC).", "r²SCAN relaxation, 125 runs (158 atoms): 126 to 1,366 s each on 16 vCPUs (AMD EPYC, Intel Xeon).", "HSE06 single point, 4 runs (158 atoms): 643 to 978 s each on 16 vCPUs (AMD EPYC, Intel Xeon)."]}